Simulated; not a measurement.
{"formula": "LaPt2GaAl", "space_group": "I-4m2", "property": "Bader charges", "method": {"name": "r²SCAN, with Bader's analysis of the density", "program": "our DFT code", "known_error": "In our tests on over 100 crystals, our DFT code's and VASP's mean charges of an element differed by 0.01 e in the median, and by about 0.3 e at most, in perchlorates, where our DFT code's match a calculation with all the electrons."}, "notes": ["A Bader charge is not an oxidation state: in a salt it's usually smaller, and in an alloy it also counts how the atoms share the space.", "Our own script averages the atoms' charges, and gives any maximum of the density on a bond between two like atoms of a non-metal or metalloid to those atoms.", "Electrons between the atoms, as in an electride, count as an atom's unless the density has a maximum there.", "The values leave out spin–orbit coupling."], "caution": "The crystal's structure or ground state is in some doubt; see the notes after the results.", "structure": {"cell": {"a": 4.228, "c": 11.051}, "sites": [["La", "2a", 0, 0, 0], ["Pt", "4e", 0, 0, 0.3766], ["Ga", "2c", 0, 0.5, 0.25], ["Al", "2d", 0, 0.5, 0.75]], "relaxed_in": "r²SCAN", "starting_structure": "a calculated one from the Alexandria database"}, "values": {"mean_charges_e": {"La": 1.68, "Pt": -2.0, "Ga": 0.47, "Al": 1.85}, "mean_basin_volumes_Å3": {"La": 21.2, "Pt": 28.0, "Ga": 14.2, "Al": 7.4}}, "ground_state": {"method": "r²SCAN", "program": "our DFT code", "energy_above_hull_meV_per_atom": 19, "magnetic_order": "none"}, "notes_on_the_results": {"notes": ["The remaining notes are on the crystal's structure and ground state.", "Another structure of this formula, one built by analogy with a form of LaPt₂AlSi, in space group P4/nmm, lies 11 meV per atom below the crystal."]}, "run_times": {"this_property": ["Our DFT code, r²SCAN single point with Bader charges (5 atoms, 864 k-points): 23 s on 4 vCPUs (Intel Xeon)."]}}